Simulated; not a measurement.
{"formula": "Y2P4O13", "space_group": "C222_1", "property": "Raman spectrum", "method": {"name": "harmonic modes at Γ, from force constants, Born charges and Raman tensors by perturbation theory in r²SCAN, with Placzek's formula for a powder's areas at 532 nm and 300 K, off resonance", "program": "The DFT code, with our own scripts for the modes, their symmetries and their areas", "known_error": "In our tests on 40 insulators, half of 110 measured Raman lines were met within 1.4%, and nine in ten within 7%; the line of largest area was the one that is measured strongest in 8 of 10 crystals (whose spectra we took from memory), and no efficiency was set against a measured one."}, "notes": ["Strongest means of largest area. Widths aren't calculated, and a narrow line may stand taller.", "Only a few kinds of bond are examined in naming a mode's motion, so it may also stretch others.", "Stability away from Γ wasn't calculated.", "The remaining notes are on the crystal's structure and ground state.", "The gap in r²SCAN is typically 20 to 30% too narrow, by our tests."], "caution": "The crystal's structure or ground state is in some doubt; see the notes after the results.", "values": {"lines_allowed_by_symmetry": 111, "strongest_line_cm-1": 1182, "strongest_line_percent_of_area": 18, "strongest_line_efficiency_1e-9_per_cm_per_sr": 33, "total_efficiency_1e-9_per_cm_per_sr": 180, "lines": [{"frequency_cm-1": 62, "symmetry": "B1", "area_percent_of_strongest": "<1", "kinetic_energy_and_motion": "O 41%, Y 35%, P 25%; shifts P₄O₁₃ groups"}, {"frequency_cm-1": 67, "symmetry": "B3", "area_percent_of_strongest": "<1", "kinetic_energy_and_motion": "O 39%, Y 36%, P 26%; shifts P₄O₁₃ groups"}, {"frequency_cm-1": 89, "symmetry": "A", "area_percent_of_strongest": 5, "kinetic_energy_and_motion": "O 73%, Y 15%; bends P₄O₁₃ groups"}, {"frequency_cm-1": 90, "symmetry": "B3", "area_percent_of_strongest": 2, "kinetic_energy_and_motion": "O 80%, P 18%; turns P₄O₁₃ groups"}, {"frequency_cm-1": 98, "symmetry": "B2", "area_percent_of_strongest": 1, "kinetic_energy_and_motion": "O 86%; bends P₄O₁₃ groups"}, {"frequency_cm-1": 101, "symmetry": "B1", "area_percent_of_strongest": "<1", "kinetic_energy_and_motion": "O 56%, Y 22%, P 22%"}, {"frequency_cm-1": 104, "symmetry": "B1", "area_percent_of_strongest": "<1", "kinetic_energy_and_motion": "O 89%; bends P₄O₁₃ groups"}, {"frequency_cm-1": 106, "symmetry": "B3", "area_percent_of_strongest": "<1", "kinetic_energy_and_motion": "O 65%, P 24%"}, {"frequency_cm-1": 113, "symmetry": "A", "area_percent_of_strongest": 4, "kinetic_energy_and_motion": "O 74%; bends P₄O₁₃ groups"}, {"frequency_cm-1": 118, "symmetry": "B2", "area_percent_of_strongest": "<1", "kinetic_energy_and_motion": "Y 44%, O 38%, P 17%"}, {"frequency_cm-1": 119, "symmetry": "A", "area_percent_of_strongest": 5, "kinetic_energy_and_motion": "O 39%, Y 38%, P 22%"}, {"frequency_cm-1": 120, "symmetry": "B1", "area_percent_of_strongest": "<1", "kinetic_energy_and_motion": "O 54%, Y 38%"}, {"frequency_cm-1": 122, "symmetry": "B3", "area_percent_of_strongest": "<1", "kinetic_energy_and_motion": "O 78%"}, {"frequency_cm-1": 125, "symmetry": "B1", "area_percent_of_strongest": "<1", "kinetic_energy_and_motion": "O 72%, Y 19%; bends P₄O₁₃ groups"}, {"frequency_cm-1": 130, "symmetry": "A", "area_percent_of_strongest": 7, "kinetic_energy_and_motion": "O 55%, Y 31%"}, {"frequency_cm-1": 133, "symmetry": "B2", "area_percent_of_strongest": 3, "kinetic_energy_and_motion": "O 90%; bends P₄O₁₃ groups"}, {"frequency_cm-1": 147, "symmetry": "B1", "area_percent_of_strongest": "<1", "kinetic_energy_and_motion": "O 67%, P 25%; turns P₄O₁₃ groups"}, {"frequency_cm-1": 156, "symmetry": "A", "area_percent_of_strongest": 3, "kinetic_energy_and_motion": "O 42%, Y 38%, P 20%; bends P₄O₁₃ groups"}, {"frequency_cm-1": 158, "symmetry": "B3", "area_percent_of_strongest": "<1", "kinetic_energy_and_motion": "O 74%, P 16%"}, {"frequency_cm-1": 164, "symmetry": "B3", "area_percent_of_strongest": 2, "kinetic_energy_and_motion": "O 54%, Y 37%; bends P₄O₁₃ groups"}, {"frequency_cm-1": 165, "symmetry": "B2", "area_percent_of_strongest": 2, "kinetic_energy_and_motion": "O 73%; bends P₄O₁₃ groups"}, {"frequency_cm-1": 173, "symmetry": "B3", "area_percent_of_strongest": 1, "kinetic_energy_and_motion": "O 66%, Y 29%"}, {"frequency_cm-1": 174, "symmetry": "B2", "area_percent_of_strongest": 1, "kinetic_energy_and_motion": "Y 52%, O 35%"}, {"frequency_cm-1": 187, "symmetry": "A", "area_percent_of_strongest": 12, "kinetic_energy_and_motion": "O 82%; bends P₄O₁₃ groups"}, {"frequency_cm-1": 197, "symmetry": "B2", "area_percent_of_strongest": "<1", "kinetic_energy_and_motion": "O 70%, Y 23%; bends P₄O₁₃ groups"}, {"frequency_cm-1": 200, "symmetry": "A", "area_percent_of_strongest": 3, "kinetic_energy_and_motion": "Y 49%, O 48%"}, {"frequency_cm-1": 201, "symmetry": "B1", "area_percent_of_strongest": "<1", "kinetic_energy_and_motion": "O 69%, Y 25%"}, {"frequency_cm-1": 210, "symmetry": "B3", "area_percent_of_strongest": 1, "kinetic_energy_and_motion": "Y 53%, O 41%"}, {"frequency_cm-1": 216, "symmetry": "A", "area_percent_of_strongest": 6, "kinetic_energy_and_motion": "O 58%, Y 32%; bends P₄O₁₃ groups"}, {"frequency_cm-1": 220, "symmetry": "B2", "area_percent_of_strongest": 7, "kinetic_energy_and_motion": "O 71%, Y 25%; bends P₄O₁₃ groups"}, {"frequency_cm-1": 224, "symmetry": "B1", "area_percent_of_strongest": "<1", "kinetic_energy_and_motion": "O 57%, Y 36%"}, {"frequency_cm-1": 241, "symmetry": "A", "area_percent_of_strongest": 2, "kinetic_energy_and_motion": "O 53%, Y 40%"}, {"frequency_cm-1": 242, "symmetry": "B1", "area_percent_of_strongest": 3, "kinetic_energy_and_motion": "O 67%, Y 25%; stretches Y–O"}, {"frequency_cm-1": 243, "symmetry": "B2", "area_percent_of_strongest": 16, "kinetic_energy_and_motion": "O 57%, Y 28%; stretches Y–O"}, {"frequency_cm-1": 247, "symmetry": "B3", "area_percent_of_strongest": 7, "kinetic_energy_and_motion": "O 65%, Y 27%; stretches Y–O"}, {"frequency_cm-1": 255, "symmetry": "A", "area_percent_of_strongest": 4, "kinetic_energy_and_motion": "O 74%, Y 17%; stretches Y–O"}, {"frequency_cm-1": 256, "symmetry": "B1", "area_percent_of_strongest": "<1", "kinetic_energy_and_motion": "O 59%, Y 26%; bends P₄O₁₃ groups"}, {"frequency_cm-1": 259, "symmetry": "B2", "area_percent_of_strongest": 1, "kinetic_energy_and_motion": "Y 55%, O 37%"}, {"frequency_cm-1": 262, "symmetry": "B3", "area_percent_of_strongest": 1, "kinetic_energy_and_motion": "O 67%, Y 19%; bends P₄O₁₃ groups"}, {"frequency_cm-1": 290, "symmetry": "B3", "area_percent_of_strongest": 2, "kinetic_energy_and_motion": "O 82%; bends P₄O₁₃ groups"}, {"frequency_cm-1": 290, "symmetry": "B1", "area_percent_of_strongest": 3, "kinetic_energy_and_motion": "O 83%; bends P₄O₁₃ groups"}, {"frequency_cm-1": 291, "symmetry": "A", "area_percent_of_strongest": 15, "kinetic_energy_and_motion": "O 82%; bends P₄O₁₃ groups"}, {"frequency_cm-1": 296, "symmetry": "B2", "area_percent_of_strongest": "<1", "kinetic_energy_and_motion": "O 78%; bends P₄O₁₃ groups"}, {"frequency_cm-1": 312, "symmetry": "B3", "area_percent_of_strongest": "<1", "kinetic_energy_and_motion": "O 93%; bends P₄O₁₃ groups"}, {"frequency_cm-1": 315, "symmetry": "B1", "area_percent_of_strongest": 1, "kinetic_energy_and_motion": "O 89%; bends P₄O₁₃ groups"}, {"frequency_cm-1": 334, "symmetry": "B2", "area_percent_of_strongest": "<1", "kinetic_energy_and_motion": "O 91%; bends P₄O₁₃ groups"}, {"frequency_cm-1": 334, "symmetry": "A", "area_percent_of_strongest": 3, "kinetic_energy_and_motion": "O 89%; bends P₄O₁₃ groups"}, {"frequency_cm-1": 351, "symmetry": "B1", "area_percent_of_strongest": "<1", "kinetic_energy_and_motion": "O 90%; bends P₄O₁₃ groups"}, {"frequency_cm-1": 352, "symmetry": "B2", "area_percent_of_strongest": "<1", "kinetic_energy_and_motion": "O 87%; bends P₄O₁₃ groups"}, {"frequency_cm-1": 357, "symmetry": "A", "area_percent_of_strongest": 18, "kinetic_energy_and_motion": "O 87%; bends P₄O₁₃ groups"}, {"frequency_cm-1": 370, "symmetry": "B3", "area_percent_of_strongest": 2, "kinetic_energy_and_motion": "O 87%; bends P₄O₁₃ groups"}, {"frequency_cm-1": 385, "symmetry": "A", "area_percent_of_strongest": 21, "kinetic_energy_and_motion": "O 89%; bends P₄O₁₃ groups"}, {"frequency_cm-1": 396, "symmetry": "B2", "area_percent_of_strongest": "<1", "kinetic_energy_and_motion": "O 87%; bends P₄O₁₃ groups"}, {"frequency_cm-1": 408, "symmetry": "A", "area_percent_of_strongest": 15, "kinetic_energy_and_motion": "O 90%; bends P₄O₁₃ groups"}, {"frequency_cm-1": 411, "symmetry": "B1", "area_percent_of_strongest": "<1", "kinetic_energy_and_motion": "O 84%; bends P₄O₁₃ groups"}, {"frequency_cm-1": 415, "symmetry": "B2", "area_percent_of_strongest": "<1", "kinetic_energy_and_motion": "O 93%; bends P₄O₁₃ groups"}, {"frequency_cm-1": 422, "symmetry": "B3", "area_percent_of_strongest": "<1", "kinetic_energy_and_motion": "O 79%, P 18%; bends P₄O₁₃ groups"}, {"frequency_cm-1": 455, "symmetry": "B3", "area_percent_of_strongest": 1, "kinetic_energy_and_motion": "O 85%; bends P₄O₁₃ groups"}, {"frequency_cm-1": 456, "symmetry": "B1", "area_percent_of_strongest": "<1", "kinetic_energy_and_motion": "O 85%; bends P₄O₁₃ groups"}, {"frequency_cm-1": 463, "symmetry": "B2", "area_percent_of_strongest": 2, "kinetic_energy_and_motion": "O 88%; bends P₄O₁₃ groups"}, {"frequency_cm-1": 470, "symmetry": "A", "area_percent_of_strongest": 6, "kinetic_energy_and_motion": "O 91%; bends P₄O₁₃ groups"}, {"frequency_cm-1": 484, "symmetry": "B3", "area_percent_of_strongest": "<1", "kinetic_energy_and_motion": "O 58%, P 42%; bends P₄O₁₃ groups"}, {"frequency_cm-1": 485, "symmetry": "B1", "area_percent_of_strongest": "<1", "kinetic_energy_and_motion": "O 58%, P 42%; bends P₄O₁₃ groups"}, {"frequency_cm-1": 492, "symmetry": "B1", "area_percent_of_strongest": 1, "kinetic_energy_and_motion": "O 65%, P 34%; bends P₄O₁₃ groups"}, {"frequency_cm-1": 495, "symmetry": "B2", "area_percent_of_strongest": "<1", "kinetic_energy_and_motion": "O 58%, P 40%; bends P₄O₁₃ groups"}, {"frequency_cm-1": 502, "symmetry": "B3", "area_percent_of_strongest": "<1", "kinetic_energy_and_motion": "O 69%, P 30%; bends P₄O₁₃ groups"}, {"frequency_cm-1": 517, "symmetry": "A", "area_percent_of_strongest": 3, "kinetic_energy_and_motion": "O 61%, P 36%; bends P₄O₁₃ groups"}, {"frequency_cm-1": 518, "symmetry": "B1", "area_percent_of_strongest": "<1", "kinetic_energy_and_motion": "O 70%, P 27%; bends P₄O₁₃ groups"}, {"frequency_cm-1": 527, "symmetry": "B3", "area_percent_of_strongest": 1, "kinetic_energy_and_motion": "O 73%, P 24%; bends P₄O₁₃ groups"}, {"frequency_cm-1": 541, "symmetry": "A", "area_percent_of_strongest": 6, "kinetic_energy_and_motion": "O 72%, P 27%; bends P₄O₁₃ groups"}, {"frequency_cm-1": 546, "symmetry": "B2", "area_percent_of_strongest": 2, "kinetic_energy_and_motion": "O 74%, P 25%; bends P₄O₁₃ groups"}, {"frequency_cm-1": 559, "symmetry": "A", "area_percent_of_strongest": 3, "kinetic_energy_and_motion": "O 72%, P 28%; bends P₄O₁₃ groups"}, {"frequency_cm-1": 560, "symmetry": "B1", "area_percent_of_strongest": "<1", "kinetic_energy_and_motion": "O 73%, P 26%; bends P₄O₁₃ groups"}, {"frequency_cm-1": 563, "symmetry": "B2", "area_percent_of_strongest": "<1", "kinetic_energy_and_motion": "O 73%, P 26%; bends P₄O₁₃ groups"}, {"frequency_cm-1": 564, "symmetry": "B3", "area_percent_of_strongest": "<1", "kinetic_energy_and_motion": "O 73%, P 26%; bends P₄O₁₃ groups"}, {"frequency_cm-1": 625, "symmetry": "B3", "area_percent_of_strongest": "<1", "kinetic_energy_and_motion": "O 74%, P 26%; bends P₄O₁₃ groups"}, {"frequency_cm-1": 628, "symmetry": "B1", "area_percent_of_strongest": "<1", "kinetic_energy_and_motion": "O 71%, P 28%; bends P₄O₁₃ groups"}, {"frequency_cm-1": 631, "symmetry": "B2", "area_percent_of_strongest": "<1", "kinetic_energy_and_motion": "O 73%, P 25%; bends P₄O₁₃ groups"}, {"frequency_cm-1": 632, "symmetry": "A", "area_percent_of_strongest": 9, "kinetic_energy_and_motion": "O 72%, P 26%; bends P₄O₁₃ groups"}, {"frequency_cm-1": 684, "symmetry": "B2", "area_percent_of_strongest": "<1", "kinetic_energy_and_motion": "P 57%, O 43%; stretches P–O symmetrically"}, {"frequency_cm-1": 686, "symmetry": "A", "area_percent_of_strongest": 56, "kinetic_energy_and_motion": "P 58%, O 42%; stretches P–O symmetrically"}, {"frequency_cm-1": 742, "symmetry": "B1", "area_percent_of_strongest": "<1", "kinetic_energy_and_motion": "P 51%, O 49%; stretches P–O"}, {"frequency_cm-1": 755, "symmetry": "B3", "area_percent_of_strongest": "<1", "kinetic_energy_and_motion": "O 51%, P 49%; stretches P–O"}, {"frequency_cm-1": 791, "symmetry": "B2", "area_percent_of_strongest": "<1", "kinetic_energy_and_motion": "P 61%, O 39%; stretches P–O"}, {"frequency_cm-1": 803, "symmetry": "A", "area_percent_of_strongest": 18, "kinetic_energy_and_motion": "P 59%, O 41%; stretches P–O"}, {"frequency_cm-1": 939, "symmetry": "B1", "area_percent_of_strongest": "<1", "kinetic_energy_and_motion": "O 82%, P 18%; stretches P–O antisymmetrically"}, {"frequency_cm-1": 944, "symmetry": "B3", "area_percent_of_strongest": 2, "kinetic_energy_and_motion": "O 82%, P 18%; stretches P–O antisymmetrically"}, {"frequency_cm-1": 984, "symmetry": "B2", "area_percent_of_strongest": "<1", "kinetic_energy_and_motion": "O 77%, P 23%; stretches P–O"}, {"frequency_cm-1": 984, "symmetry": "A", "area_percent_of_strongest": 25, "kinetic_energy_and_motion": "O 75%, P 25%; stretches P–O"}, {"frequency_cm-1": 1020, "symmetry": "B1", "area_percent_of_strongest": "<1", "kinetic_energy_and_motion": "O 79%, P 21%; stretches P–O"}, {"frequency_cm-1": 1021, "symmetry": "B3", "area_percent_of_strongest": "<1", "kinetic_energy_and_motion": "O 71%, P 29%; stretches P–O"}, {"frequency_cm-1": 1042, "symmetry": "B2", "area_percent_of_strongest": "<1", "kinetic_energy_and_motion": "O 85%; stretches P–O"}, {"frequency_cm-1": 1043, "symmetry": "A", "area_percent_of_strongest": 22, "kinetic_energy_and_motion": "O 83%, P 17%; stretches P–O"}, {"frequency_cm-1": 1045, "symmetry": "B1", "area_percent_of_strongest": "<1", "kinetic_energy_and_motion": "O 71%, P 29%; stretches P–O"}, {"frequency_cm-1": 1048, "symmetry": "B3", "area_percent_of_strongest": "<1", "kinetic_energy_and_motion": "O 77%, P 23%; stretches P–O"}, {"frequency_cm-1": 1078, "symmetry": "A", "area_percent_of_strongest": 5, "kinetic_energy_and_motion": "O 69%, P 31%; stretches P–O antisymmetrically"}, {"frequency_cm-1": 1080, "symmetry": "B2", "area_percent_of_strongest": 2, "kinetic_energy_and_motion": "O 66%, P 34%; stretches P–O antisymmetrically"}, {"frequency_cm-1": 1100, "symmetry": "B1", "area_percent_of_strongest": "<1", "kinetic_energy_and_motion": "O 73%, P 27%; stretches P–O"}, {"frequency_cm-1": 1124, "symmetry": "B3", "area_percent_of_strongest": 1, "kinetic_energy_and_motion": "O 79%, P 21%; stretches P–O"}, {"frequency_cm-1": 1140, "symmetry": "B1", "area_percent_of_strongest": "<1", "kinetic_energy_and_motion": "O 89%; stretches P–O"}, {"frequency_cm-1": 1150, "symmetry": "B3", "area_percent_of_strongest": "<1", "kinetic_energy_and_motion": "O 80%, P 20%; stretches P–O"}, {"frequency_cm-1": 1166, "symmetry": "A", "area_percent_of_strongest": 46, "kinetic_energy_and_motion": "O 60%, P 40%; stretches P–O antisymmetrically"}, {"frequency_cm-1": 1166, "symmetry": "B2", "area_percent_of_strongest": "<1", "kinetic_energy_and_motion": "O 73%, P 27%; stretches P–O symmetrically"}, {"frequency_cm-1": 1172, "symmetry": "B3", "area_percent_of_strongest": 5, "kinetic_energy_and_motion": "O 60%, P 40%; stretches P–O antisymmetrically"}, {"frequency_cm-1": 1177, "symmetry": "B1", "area_percent_of_strongest": "<1", "kinetic_energy_and_motion": "O 59%, P 41%; stretches P–O antisymmetrically"}, {"frequency_cm-1": 1182, "symmetry": "A", "area_percent_of_strongest": 100, "kinetic_energy_and_motion": "O 71%, P 29%; stretches P–O"}, {"frequency_cm-1": 1210, "symmetry": "B2", "area_percent_of_strongest": "<1", "kinetic_energy_and_motion": "O 56%, P 44%; stretches P–O antisymmetrically"}, {"frequency_cm-1": 1230, "symmetry": "B3", "area_percent_of_strongest": 20, "kinetic_energy_and_motion": "O 57%, P 43%; stretches P–O antisymmetrically"}, {"frequency_cm-1": 1240, "symmetry": "A", "area_percent_of_strongest": 30, "kinetic_energy_and_motion": "O 56%, P 44%; stretches P–O antisymmetrically"}, {"frequency_cm-1": 1260, "symmetry": "B1", "area_percent_of_strongest": "<1", "kinetic_energy_and_motion": "O 58%, P 42%; stretches P–O antisymmetrically"}, {"frequency_cm-1": 1310, "symmetry": "B2", "area_percent_of_strongest": "<1", "kinetic_energy_and_motion": "O 59%, P 41%; stretches P–O antisymmetrically"}], "optical_modes_by_where_symmetry_allows_them": {"Raman": "28A", "Raman and infrared": "28B1 + 27B2 + 28B3"}, "mean_electronic_permittivity": 2.62}, "structure": {"cell": {"a": 7.041, "b": 17.35, "c": 8.588}, "sites": [["Y", "8c", 0.2502, 0.1465, 0.1467], ["P", "8c", 0.2138, 0.4359, 0.2737], ["P", "8c", 0.2407, 0.1594, 0.5008], ["O", "4b", 0, 0.4109, 0.25], ["O", "8c", 0.0789, 0.3518, 0.9032], ["O", "8c", 0.0787, 0.1574, 0.3828], ["O", "8c", 0.2044, 0.0837, 0.6062], ["O", "8c", 0.2092, 0.1162, 0.8962], ["O", "8c", 0.2336, 0.4797, 0.7017], ["O", "8c", 0.244, 0.2278, 0.6067]], "relaxed_in": "r²SCAN", "starting_structure": "a calculated one from the Materials Project"}, "ground_state": {"method": "r²SCAN", "program": "dft", "energy_above_hull_meV_per_atom": 7, "magnetic_order": "none"}, "notes_on_the_results": {"notes": ["In the vibration at 1182 cm⁻¹, with the largest move of an atom taken as 0.1 Å, the first-order changes of length include −0.05 to +0.14 Å for P–O (1.49 to 1.61 Å long, and changing most at 1.50) and −0.09 to 0.00 Å for Y–O (2.21 to 2.51 Å long, and changing most at 2.24).", "For the three strongest lines, the sites with at least 15% of the kinetic energy are: O5 (26%), O6 (22%), O7 (22%) and P1 (16%) in the A line at 1182 cm⁻¹; P1 (37%) and P2 (22%) in the A line at 686 cm⁻¹; P2 (32%), O7 (29%) and O5 (15%) in the A line at 1166 cm⁻¹. An element's sites are numbered in the structure's order.", "Polar modes are given at their transverse frequencies, with only the Raman area that is scattered within about 15 cm⁻¹ of those. Their longitudinal and oblique waves scatter at other frequencies, up to 1345 cm⁻¹, and are left out of the lines, the total and the shares.", "The remaining notes are on the crystal's structure and ground state.", "Learned potentials relaxed some other structures of this formula and put them higher, and DFT didn't calculate them, so one may still be lower."]}, "run_times": {"this_property": ["r²SCAN DFPT Γ-point phonons, permittivity and Born charges with their ground state (38 atoms, 24 k-points, further k-points of its own for the field's response): 3.6 min on 16 vCPUs (AMD EPYC).", "r²SCAN DFPT Raman tensors and χ⁽²⁾ with their ground state (38 atoms, 6 k-points, 24-point k-mesh for the density and further k-points of its own for the field's response): 2.0 min on 16 vCPUs (AMD EPYC).", "Together these used 90 vCPU-minutes."]}}